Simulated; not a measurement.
{"formula": "YAgSb2", "space_group": "P4/nmm", "property": "surface energy and work function", "of": {"face": "(1 0 0)", "termination": "YAgSb2, with YAgSb2 at 2.14 Å beneath it as cut"}, "method": {"name": "r²SCAN on a slab", "program": "dft", "known_error": "In our r²SCAN tests, work functions were 0.2 eV too low on average and up to 0.7 (37 faces of 16 crystals), and five elements' mean surface energies within 21% of measurement; compounds' are untested."}, "notes": ["The surface stress is rough: in our test on one face of a metal, it went from 0.8 to 1.9 N/m with the mesh and the thickness.", "The slab is bare and stoichiometric. A learned potential (PET-OMat) chose its cut and starting positions, from which r²SCAN relaxed it. A reconstruction may have been missed, and no other thickness was tried.", "The values leave out spin–orbit coupling."], "structure": {"origin_choice": 2, "cell": {"a": 4.289, "c": 10.705}, "sites": [["Y", "2c", 0.25, 0.25, 0.2675], ["Ag", "2a", 0.75, 0.25, 0], ["Sb", "2b", 0.75, 0.25, 0.5], ["Sb", "2c", 0.25, 0.25, 0.8197]], "relaxed_in": "r²SCAN", "starting_structure": "a calculated one from the Materials Project", "slab": {"atoms": 24, "thickness_A": 12.9, "surface_cell": {"a": 4.29, "b": 10.71, "gamma": 90.0}}}, "values": {"surface_energy_J_per_m2": 0.96, "work_function_eV": 4.25, "tensile_surface_stress_averaged_over_directions_N_per_m": 0.7, "outer_atoms_move_out_from_slab_middle_A": {"Y": -0.38, "Ag": -0.34, "Sb": 0.21}}, "ground_state": {"method": "r²SCAN", "program": "dft", "energy_above_hull_meV_per_atom": 0, "magnetic_order": "none"}, "notes_on_the_results": {"notes": ["The cut breaks 13.1 Y–Sb (3.17 to 3.28 Å), 4.4 Ag–Ag (3.03 Å), 4.4 Ag–Sb (2.89 Å), 4.4 Sb–Sb (3.03 Å) and 4.4 Y–Ag (3.58 Å) bonds per nm², for the two new faces together."]}, "run_times": {"this_property": ["The learned potential PET-OMat, first guess at the structure, which DFT may not use (8 atoms): 14 s on 4 vCPUs (AMD EPYC).", "The learned potential PET-OMat, screening and relaxations of candidate slabs, 4 runs (at most 112 atoms): from 22 s (1 face) to 3.4 min (12 faces) on 16 vCPUs, summing to 4.9 min.", "r²SCAN relaxation in a fixed cell, 4 runs (cell with vacuum): from 19 s (16 atoms, 81 k-points, 5 steps) to 53 s (32 atoms, 27 k-points, 6 steps) on 16 vCPUs (AMD EPYC), summing to 2.5 min.", "r²SCAN single point, 6 runs: from 14 s (16 atoms, 169 k-points, cell with vacuum) to 43 s (32 atoms, 91 k-points, cell with vacuum) on 16 vCPUs (AMD EPYC), summing to 2.9 min.", "r²SCAN single point, 2 runs (8 atoms): 27 s (1,183 k-points) and 58 s (1,040 k-points) on 4 vCPUs (AMD EPYC).", "Together these used 2.9 vCPU-hours.", "These runs were for 4 cuts of its faces together."]}}